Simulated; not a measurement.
{"formula": "MnNi3Cu4", "space_group": "C2/m", "property": "orbital make-up of the electronic states", "method": {"name": "r²SCAN, with Löwdin's projections of the states", "program": "our DFT code", "known_error": "In our tests on 61 crystals, our DFT code and VASP agreed within 0.05 eV on a centre and 1 point on a share nine times in ten, but another choice of orbitals often changes a share by 10 to 60% of itself, and typically moves a centre by 0.1 eV, or by 0.3 for an early metal's d and 0.7 for a metal's p."}, "notes": ["Our DFT code projects the states on free atoms' orbitals, made orthogonal by Löwdin's method, and our own script averages over energy, so counts and shares are approximate.", "A shell's centre is the mean energy of the middle 80% of its filled states, over all its element's atoms, and its marks are the means around their 10% and 90% points. Its count includes its share of the bonds, so a formally empty shell has one too.", "Energies are from the Fermi level, and states are counted down to −12 eV. A shell may have gaps between its marks, so its centre is a mean and needn't be a level. Weight in a distant band can pull a mark far out, and the centre too.", "Densities of states are of both spins, and are converged to about 5%, except beside narrow peaks and in dips. Those at the Fermi level are averaged over about 0.1 eV, so beside a steep edge they take in its tail.", "The rest of the states lies in shells that aren't named, such as most elements' outer s, or in no orbital, as between the atoms. Most metals' empty p shells aren't projected on, so their neighbours' counts and shares take in part of that weight.", "The remaining notes are on the crystal's structure and ground state.", "r²SCAN can give a metal moments that are too large, or that the real one lacks, and can choose the wrong order."], "structure": {"cell": {"a": 16.914, "b": 2.549, "c": 4.316, "beta": 103.98}, "sites": [["Mn", "2a", 0, 0, 0], ["Ni", "2d", 0, 0.5, 0.5], ["Ni", "4i", 0.3747, 0, 0.0303], ["Cu", "4i", 0.1253, 0, 0.4755], ["Cu", "4i", 0.2491, 0, 0.2482]], "relaxed_in": "r²SCAN", "starting_structure": "a calculated one from the Alexandria database"}, "values": {"filled_shells": {"Mn 3d": {"electrons_per_atom": 5.6, "centre_eV": -3.07, "lower_mark_eV": -4.7, "upper_mark_eV": -0.9}, "Ni 3d": {"electrons_per_atom": 8.9, "centre_eV": -1.58, "lower_mark_eV": -3.7, "upper_mark_eV": -0.4}, "Cu 3d": {"electrons_per_atom": 9.8, "centre_eV": -2.93, "lower_mark_eV": -4.4, "upper_mark_eV": -1.4}}, "states_at_the_fermi_level_per_eV_per_atom": 0.54, "mean_states_per_eV_per_atom_in_ranges_from_the_fermi_level": {"−1.5 to 0 eV": 1.72, "−0.3 to 0 eV": 0.85, "0 to 0.3 eV": 0.42, "0 to 1.5 eV": 0.4}, "shares_at_the_fermi_level_percent": {"Ni 3d": 56, "Cu 3d": 13, "Mn 3d": 7, "the rest": 24}, "states_at_the_fermi_level_per_eV_per_atom_of_its_element": {"Mn 3d": 0.31, "Ni 3d": 0.8, "Cu 3d": 0.14}}, "ground_state": {"method": "r²SCAN", "program": "our DFT code", "energy_above_hull_meV_per_atom": 88, "magnetic_order": "antiferromagnetic"}, "notes_on_the_results": {"notes": ["Within 1.5 eV of the Fermi level the density of states, per eV and atom and averaged over about 0.1 eV, is highest (2.34) at −1.00 eV. Within 1.5 eV of the Fermi level it is lowest (0.31) at +0.65 eV."]}, "run_times": {"this_property": ["Our DFT code, r²SCAN single point with density of states (16 atoms, 360 k-points, 1,920-point k-mesh for the density of states, spin-polarised): 3.5 min on 16 vCPUs (AMD EPYC)."]}}